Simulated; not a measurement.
{"formula": "Ni2RhCu", "space_group": "P4/mmm", "property": "band gap", "method": {"name": "HSE06, without phonons or spin–orbit coupling", "program": "dft", "known_error": "In our tests HSE06 closed several narrow gaps, of up to 0.3 eV, and an optical one of 0.75 eV. A zero can also be false where the real crystal has a lower symmetry."}, "notes": ["The remaining notes are on the crystal's structure and ground state.", "r²SCAN can give a metal moments that are too large, or that the real one lacks, and can choose the wrong order."], "caution": "The crystal's structure or ground state is in some doubt; see the notes after the results.", "structure": {"cell": {"a": 2.599, "c": 6.926}, "sites": [["Ni", "2g", 0, 0, 0.2579], ["Rh", "1c", 0.5, 0.5, 0], ["Cu", "1d", 0.5, 0.5, 0.5]], "relaxed_in": "r²SCAN", "starting_structure": "a calculated one from the Alexandria database"}, "values": {"band_gap_eV": 0.0}, "ground_state": {"method": "r²SCAN", "program": "dft", "energy_above_hull_meV_per_atom": 41, "band_gap_eV": 0.0, "magnetic_order": "ferromagnetic", "kind_of_order_is_decided_in_this_method": false}, "notes_on_the_results": {"notes": ["Neither spin has a gap at the Fermi level in HSE06.", "The remaining notes are on the crystal's structure and ground state.", "The magnetic order is undecided, since the lowest states are too close to rank with confidence.", "The ground state leaves out spin–orbit coupling, which is strong on Rh, and can change or remove the moments, and with them the order and any gap."]}, "run_times": {"this_property": ["HSE06 single point with band energies (4 atoms, 288 k-points, bands at 6 k-points, spin-polarised): 21 s on 16 vCPUs (AMD EPYC).", "HSE06 single point (4 atoms, 288 k-points, spin-polarised): 18 s on 16 vCPUs (AMD EPYC).", "Together these used 10 vCPU-minutes."]}}